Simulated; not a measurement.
{"formula": "TaNbO5", "space_group": "Pnma", "property": "orbital make-up of the electronic states", "method": {"name": "r²SCAN, with Löwdin's projections of the states", "program": "our DFT code", "known_error": "In our tests on 61 crystals, our DFT code and VASP agreed within 0.05 eV on a centre and 1 point on a share nine times in ten, but another choice of orbitals often changes a share by 10 to 60% of itself, and typically moves a centre by 0.1 eV, or by 0.3 for an early metal's d and 0.7 for a metal's p."}, "notes": ["Our DFT code projects the states on free atoms' orbitals, made orthogonal by Löwdin's method, and our own script averages over energy, so counts and shares are approximate.", "A shell's centre is the mean energy of the middle 80% of its filled states, over all its element's atoms, and its marks are the means around their 10% and 90% points. Its count includes its share of the bonds, so a formally empty shell has one too.", "What a shell has below the lowest energy that is counted, as in the 2s bands of N, O and F, is left out, so its count can be short.", "Energies are from the valence-band top, and states are counted down to −12 eV. A shell may have gaps between its marks, so its centre is a mean and needn't be a level. Weight in a distant band can pull a mark far out, and the centre too.", "The shares of the highest filled and the lowest empty state are means over any states that are degenerate with them. Those within 0.3 eV can differ, since a flatter band nearby can outweigh that state.", "The rest of the states lies in shells that aren't named, such as most elements' outer s, or in no orbital, as between the atoms. Most metals' empty p shells aren't projected on, so their neighbours' counts and shares take in part of that weight.", "These states are calculated without spin–orbit coupling, which would split Ta 5d.", "The remaining notes are on the crystal's structure and ground state.", "Another structure of this formula, one from our own calculations in space group P-1, lies 87 meV per atom below the crystal.", "The gap in r²SCAN is typically 20 to 30% too narrow, by our tests."], "values": {"filled_shells": {"Ta 5d": {"electrons_per_atom": 2.4, "centre_eV": -3.1, "lower_mark_eV": -4.6, "upper_mark_eV": -1.6}, "Nb 4d": {"electrons_per_atom": 2.4, "centre_eV": -3.63, "lower_mark_eV": -5.1, "upper_mark_eV": -1.9}, "O 2p": {"electrons_per_atom": 4.8, "centre_eV": -2.15, "lower_mark_eV": -4.3, "upper_mark_eV": -0.5}}, "shares_within_0.3_eV_of_the_valence_band_top_percent": {"O 2p": 98, "the rest": 1}, "shares_within_0.3_eV_of_the_conduction_band_bottom_percent": {"Nb 4d": 76, "Ta 5d": 14, "O 2p": 8, "the rest": 2}, "shares_of_the_highest_filled_state_percent": {"O 2p": 99, "the rest": 1}, "shares_of_the_lowest_empty_state_percent": {"Nb 4d": 78, "Ta 5d": 17, "O 2p": 3, "the rest": 2}}, "structure": {"cell": {"a": 12.286, "b": 5.707, "c": 7.137}, "sites": [["Ta", "4c", 0.1552, 0.25, 0.4679], ["Nb", "4c", 0.4448, 0.25, 0.6501], ["O", "4a", 0, 0, 0], ["O", "4c", 0.0772, 0.25, 0.6899], ["O", "4c", 0.3037, 0.25, 0.5183], ["O", "8d", 0.1198, 0.511, 0.3323]], "relaxed_in": "r²SCAN", "starting_structure": "a calculated one from the Materials Project"}, "ground_state": {"method": "r²SCAN", "program": "our DFT code", "energy_above_hull_meV_per_atom": 89, "magnetic_order": "none"}, "run_times": {"this_property": ["Our DFT code, r²SCAN single point with density of states (28 atoms, 60 k-points, 400-point k-mesh for the density of states): 2.0 min on 16 vCPUs (Intel Xeon)."]}}